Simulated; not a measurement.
{"formula": "NiCu", "space_group": "P4/nmm", "property": "core-level shift in X-ray photoemission", "of": {"line": "Cu 2p", "reference": "copper, in space group 225"}, "method": {"name": "r²SCAN without spin–orbit coupling, with a core electron lifted to the Fermi level on one atom in a supercell of 64 atoms, and the valence electrons relaxed (ΔSCF). Our own script subtracts the reference crystal's result", "program": "VASP 6.6.1", "known_error": "Our only tests on magnets were ten lines of Fe, Co, Ni, NiO, Co₃Sn₂S₂, CuBi₂O₄ and VN (to which r²SCAN gives moments), of which divalent Cu's lay 1.5 eV below the measured one, and the others from 0.7 below to 0.4 above, while in ionic oxides without moments most lines were about 1 eV too high."}, "notes": ["A positive shift is a higher binding energy than the reference's. The initial-state part is from the level's depth in the ground state, and the screening part is positive where the hole is screened less well than in the reference. Satellites, vibrations and surfaces are left out.", "The level's depth is from the crystal's own cell, and the screening part from two runs of the supercell with the same settings, with the hole and without. There the hole's atom is a species of its own, and the others may have softer PAW files.", "The reference was calculated at its measured structure.", "The remaining notes are on the crystal's structure and ground state.", "r²SCAN can give a metal moments that are too large, or that the real one lacks, and can choose the wrong order."], "caution": "The crystal's structure or ground state is in some doubt; see the notes after the results.", "values": {"binding_energy_from_the_fermi_level_eV": 932.65, "binding_energy_shift_eV": -0.05, "initial_state_part_eV": 0.01, "screening_part_eV": -0.05, "counted_from": "the Fermi level", "reference_counted_from": "the Fermi level"}, "structure": {"origin_choice": 2, "cell": {"a": 2.489, "c": 7.073}, "sites": [["Ni", "2c", 0.25, 0.25, 0.1176], ["Cu", "2c", 0.25, 0.25, 0.629]], "relaxed_in": "r²SCAN", "starting_structure": "a calculated one from the Alexandria database"}, "ground_state": {"method": "r²SCAN", "program": "our DFT code", "energy_above_hull_meV_per_atom": 30, "magnetic_order": "ferromagnetic", "kind_of_order_is_decided_in_this_method": false}, "notes_on_the_results": {"notes": ["The spins were started in the crystal's ferromagnetic order. The reference, copper, is calculated with no moments allowed, so any shift includes what the moments themselves do.", "The remaining notes are on the crystal's structure and ground state.", "The magnetic order is undecided, since the lowest states are too close to rank with confidence."]}, "run_times": {"this_property": ["VASP, r²SCAN ground state with its core levels, 2 runs: 18 s (1 atom, 26×26×26 k-mesh) and 3.3 min (4 atoms, 4,704 k-points, spin-polarised) on 16 vCPUs (AMD EPYC).", "VASP, r²SCAN ΔSCF core-level binding energy from a ground state and a core-hole run, 2 runs: 3.9 min (27 atoms, 4×4×4 k-mesh) and 61 min (64 atoms, 75 k-points, spin-polarised) on 16 vCPUs.", "Together these used 18 vCPU-hours.", "Its runs, timed or not, include those on its reference."]}}